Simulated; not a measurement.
{"series": "Core levels after adsorption of SiH3(NiPr2) on the bare nonpolar faces of hexagonal semiconductors", "what_changes": "the compound", "about": "These values are gathered from the members' own records, and the series may have further members that aren't given here. A pair of members is compared in the methods that have both. The methods disagree on it if two put it in opposite orders, each by more than any stated margin, and it's otherwise too close to tell if one is within that margin. Signs are counted likewise. A percentage is null where the mean size is within the margin. Agreement between methods doesn't show that they're right.", "quantities": [{"quantity": "Si 2p3/2 binding energy from the clean face's vacuum level, in eV", "methods_and_checks": ["Plane-wave PAW DFT in VASP 6.6.1, as the difference of total energies with and without a core hole, corrected on a surface for the hole's periodic images. Each functional takes the same structure, which r²SCAN+rVV10 in our DFT code relaxed, mostly from a learned potential's proposal. Each element's binding energies are tied to one measured line, so the functionals' agreement on their size shows little, and it's their changes between members that test them. The runs have a frozen core, and on our test molecules r²SCAN's 2p shifts of Al, Si, P and S were on average 6 to 7% larger than all-electron PySCF's, by up to 0.6 eV, and some metals' were off by as large a share or more. A small shift whose initial- and final-state parts nearly cancel can be off by a larger one. A member with unlike atoms of an element gives the sort that its note names. Unless the quantity names an element, that atom can be of another element from one member to the next, as the one that binds comes first. Outside metals each face has its own zero, its vacuum level, so a change of binding energy between faces includes that of their potentials, and spectra wouldn't show it as it stands. Members can differ in their site and coverage, and their own records have the known errors."], "members": [{"member": "bare AlN(10-10)", "note": "2p3/2 of Si in SiH3(NiPr2), bonded to 3 H and N; its sort is unchecked against measurements", "r²SCAN": 106.91, "HSE06": 106.96, "PBEsol": 106.76}, {"member": "bare GaN(10-10)", "note": "2p3/2 of Si in SiH3(NiPr2), bonded to 3 H and N; its sort is unchecked against measurements", "r²SCAN": 106.66, "HSE06": 106.71, "PBEsol": 106.53}], "agreement": {"margin": 0.1, "all methods": {"on_each_member's_sign": {"agree": 2, "disagree": 0}, "on_each_pair's_order": {"agree": 1, "disagree": 0}}, "HSE06 against r²SCAN": {"on_each_member's_sign": {"agree": 2, "disagree": 0}, "on_each_pair's_order": {"agree": 1, "disagree": 0}, "mean_difference": 0.05, "mean_absolute_difference_as_percent_of_the_mean_size": 0.0, "mean_absolute_difference_in_changes_between_members_as_percent_of_their_mean_size": 0.0}, "PBEsol against r²SCAN": {"on_each_member's_sign": {"agree": 2, "disagree": 0}, "on_each_pair's_order": {"agree": 1, "disagree": 0}, "mean_difference": -0.14, "mean_absolute_difference_as_percent_of_the_mean_size": 0.1, "mean_absolute_difference_in_changes_between_members_as_percent_of_their_mean_size": 8.0}}}, {"quantity": "shift from free SiH3(NiPr2)'s Si bonded to 3 H and N, in eV", "methods_and_checks": ["Plane-wave PAW DFT in VASP 6.6.1, as the difference of total energies with and without a core hole, corrected on a surface for the hole's periodic images. Each functional takes the same structure, which r²SCAN+rVV10 in our DFT code relaxed, mostly from a learned potential's proposal. Each element's binding energies are tied to one measured line, so the functionals' agreement on their size shows little, and it's their changes between members that test them. The runs have a frozen core, and on our test molecules r²SCAN's 2p shifts of Al, Si, P and S were on average 6 to 7% larger than all-electron PySCF's, by up to 0.6 eV, and some metals' were off by as large a share or more. A small shift whose initial- and final-state parts nearly cancel can be off by a larger one. A member with unlike atoms of an element gives the sort that its note names. Unless the quantity names an element, that atom can be of another element from one member to the next, as the one that binds comes first. Outside metals each face has its own zero, its vacuum level, so a change of binding energy between faces includes that of their potentials, and spectra wouldn't show it as it stands. Members can differ in their site and coverage, and their own records have the known errors."], "members": [{"member": "bare AlN(10-10)", "note": "2p3/2 of Si in SiH3(NiPr2), bonded to 3 H and N; counted from free SiH3(NiPr2)'s Si bonded to 3 H and N; its sort is unchecked against measurements", "r²SCAN": 0.49, "HSE06": 0.52, "PBEsol": 0.38}, {"member": "bare GaN(10-10)", "note": "2p3/2 of Si in SiH3(NiPr2), bonded to 3 H and N; counted from free SiH3(NiPr2)'s Si bonded to 3 H and N; its sort is unchecked against measurements", "r²SCAN": 0.25, "HSE06": 0.27, "PBEsol": 0.15}], "agreement": {"margin": 0.1, "all methods": {"on_each_member's_sign": {"agree": 2, "disagree": 0}, "on_each_pair's_order": {"agree": 1, "disagree": 0}}, "HSE06 against r²SCAN": {"on_each_member's_sign": {"agree": 2, "disagree": 0}, "on_each_pair's_order": {"agree": 1, "disagree": 0}, "mean_difference": 0.025, "mean_absolute_difference_as_percent_of_the_mean_size": 6.8, "mean_absolute_difference_in_changes_between_members_as_percent_of_their_mean_size": 4.2}, "PBEsol against r²SCAN": {"on_each_member's_sign": {"agree": 2, "disagree": 0}, "on_each_pair's_order": {"agree": 1, "disagree": 0}, "mean_difference": -0.105, "mean_absolute_difference_as_percent_of_the_mean_size": 28.4, "mean_absolute_difference_in_changes_between_members_as_percent_of_their_mean_size": 4.2}}}, {"quantity": "N 1s binding energy from the clean face's vacuum level, in eV", "methods_and_checks": ["Plane-wave PAW DFT in VASP 6.6.1, as the difference of total energies with and without a core hole, corrected on a surface for the hole's periodic images. Each functional takes the same structure, which r²SCAN+rVV10 in our DFT code relaxed, mostly from a learned potential's proposal. Each element's binding energies are tied to one measured line, so the functionals' agreement on their size shows little, and it's their changes between members that test them. The runs have a frozen core, and on our test molecules r²SCAN's 2p shifts of Al, Si, P and S were on average 6 to 7% larger than all-electron PySCF's, by up to 0.6 eV, and some metals' were off by as large a share or more. A small shift whose initial- and final-state parts nearly cancel can be off by a larger one. A member with unlike atoms of an element gives the sort that its note names. Unless the quantity names an element, that atom can be of another element from one member to the next, as the one that binds comes first. Outside metals each face has its own zero, its vacuum level, so a change of binding energy between faces includes that of their potentials, and spectra wouldn't show it as it stands. Members can differ in their site and coverage, and their own records have the known errors."], "members": [{"member": "bare AlN(10-10)", "note": "1s of N in SiH3(NiPr2), bonded to 2 C and Si, and to Al of the surface; its sort is unchecked against measurements", "r²SCAN": 404.83, "HSE06": 404.89, "PBEsol": 404.9}, {"member": "bare GaN(10-10)", "note": "1s of N in SiH3(NiPr2), bonded to 2 C and Si, and to Ga of the surface; its sort is unchecked against measurements", "r²SCAN": 404.56, "HSE06": 404.62, "PBEsol": 404.67}], "agreement": {"margin": 0.1, "all methods": {"on_each_member's_sign": {"agree": 2, "disagree": 0}, "on_each_pair's_order": {"agree": 1, "disagree": 0}}, "HSE06 against r²SCAN": {"on_each_member's_sign": {"agree": 2, "disagree": 0}, "on_each_pair's_order": {"agree": 1, "disagree": 0}, "mean_difference": 0.06, "mean_absolute_difference_as_percent_of_the_mean_size": 0.0, "mean_absolute_difference_in_changes_between_members_as_percent_of_their_mean_size": 0.0}, "PBEsol against r²SCAN": {"on_each_member's_sign": {"agree": 2, "disagree": 0}, "on_each_pair's_order": {"agree": 1, "disagree": 0}, "mean_difference": 0.09, "mean_absolute_difference_as_percent_of_the_mean_size": 0.0, "mean_absolute_difference_in_changes_between_members_as_percent_of_their_mean_size": 14.8}}}, {"quantity": "shift from free SiH3(NiPr2)'s N bonded to 2 C and Si, in eV", "methods_and_checks": ["Plane-wave PAW DFT in VASP 6.6.1, as the difference of total energies with and without a core hole, corrected on a surface for the hole's periodic images. Each functional takes the same structure, which r²SCAN+rVV10 in our DFT code relaxed, mostly from a learned potential's proposal. Each element's binding energies are tied to one measured line, so the functionals' agreement on their size shows little, and it's their changes between members that test them. The runs have a frozen core, and on our test molecules r²SCAN's 2p shifts of Al, Si, P and S were on average 6 to 7% larger than all-electron PySCF's, by up to 0.6 eV, and some metals' were off by as large a share or more. A small shift whose initial- and final-state parts nearly cancel can be off by a larger one. A member with unlike atoms of an element gives the sort that its note names. Unless the quantity names an element, that atom can be of another element from one member to the next, as the one that binds comes first. Outside metals each face has its own zero, its vacuum level, so a change of binding energy between faces includes that of their potentials, and spectra wouldn't show it as it stands. Members can differ in their site and coverage, and their own records have the known errors."], "members": [{"member": "bare AlN(10-10)", "note": "1s of N in SiH3(NiPr2), bonded to 2 C and Si, and to Al of the surface; counted from free SiH3(NiPr2)'s N bonded to 2 C and Si; its sort is unchecked against measurements", "r²SCAN": 1.19, "HSE06": 1.23, "PBEsol": 1.1}, {"member": "bare GaN(10-10)", "note": "1s of N in SiH3(NiPr2), bonded to 2 C and Si, and to Ga of the surface; counted from free SiH3(NiPr2)'s N bonded to 2 C and Si; its sort is unchecked against measurements", "r²SCAN": 0.93, "HSE06": 0.96, "PBEsol": 0.86}], "agreement": {"margin": 0.1, "all methods": {"on_each_member's_sign": {"agree": 2, "disagree": 0}, "on_each_pair's_order": {"agree": 1, "disagree": 0}}, "HSE06 against r²SCAN": {"on_each_member's_sign": {"agree": 2, "disagree": 0}, "on_each_pair's_order": {"agree": 1, "disagree": 0}, "mean_difference": 0.035, "mean_absolute_difference_as_percent_of_the_mean_size": 3.3, "mean_absolute_difference_in_changes_between_members_as_percent_of_their_mean_size": 3.8}, "PBEsol against r²SCAN": {"on_each_member's_sign": {"agree": 2, "disagree": 0}, "on_each_pair's_order": {"agree": 1, "disagree": 0}, "mean_difference": -0.08, "mean_absolute_difference_as_percent_of_the_mean_size": 7.5, "mean_absolute_difference_in_changes_between_members_as_percent_of_their_mean_size": 7.7}}}, {"quantity": "C 1s binding energy from the clean face's vacuum level, in eV", "methods_and_checks": ["Plane-wave PAW DFT in VASP 6.6.1, as the difference of total energies with and without a core hole, corrected on a surface for the hole's periodic images. Each functional takes the same structure, which r²SCAN+rVV10 in our DFT code relaxed, mostly from a learned potential's proposal. Each element's binding energies are tied to one measured line, so the functionals' agreement on their size shows little, and it's their changes between members that test them. The runs have a frozen core, and on our test molecules r²SCAN's 2p shifts of Al, Si, P and S were on average 6 to 7% larger than all-electron PySCF's, by up to 0.6 eV, and some metals' were off by as large a share or more. A small shift whose initial- and final-state parts nearly cancel can be off by a larger one. A member with unlike atoms of an element gives the sort that its note names. Unless the quantity names an element, that atom can be of another element from one member to the next, as the one that binds comes first. Outside metals each face has its own zero, its vacuum level, so a change of binding energy between faces includes that of their potentials, and spectra wouldn't show it as it stands. Members can differ in their site and coverage, and their own records have the known errors."], "members": [{"member": "bare AlN(10-10)", "note": "1s of C in SiH3(NiPr2), bonded to H, 2 C and N; its sort is unchecked against measurements", "r²SCAN": 291.41, "HSE06": 291.47, "PBEsol": 291.4}, {"member": "bare GaN(10-10)", "note": "1s of C in SiH3(NiPr2), bonded to H, N and 2 C; its sort is unchecked against measurements", "r²SCAN": 291.34, "HSE06": 291.37, "PBEsol": 291.33}], "agreement": {"margin": 0.1, "all methods": {"on_each_member's_sign": {"agree": 2, "disagree": 0}, "on_each_pair's_order": {"agree": 0, "disagree": 0, "too_close_to_tell": 1}}, "HSE06 against r²SCAN": {"on_each_member's_sign": {"agree": 2, "disagree": 0}, "on_each_pair's_order": {"agree": 0, "disagree": 0, "too_close_to_tell": 1}, "mean_difference": 0.045, "mean_absolute_difference_as_percent_of_the_mean_size": 0.0, "mean_absolute_difference_in_changes_between_members_as_percent_of_their_mean_size": null}, "PBEsol against r²SCAN": {"on_each_member's_sign": {"agree": 2, "disagree": 0}, "on_each_pair's_order": {"agree": 0, "disagree": 0, "too_close_to_tell": 1}, "mean_difference": -0.01, "mean_absolute_difference_as_percent_of_the_mean_size": 0.0, "mean_absolute_difference_in_changes_between_members_as_percent_of_their_mean_size": null}}}, {"quantity": "shift from free SiH3(NiPr2)'s C bonded to H, N and 2 C, in eV", "methods_and_checks": ["Plane-wave PAW DFT in VASP 6.6.1, as the difference of total energies with and without a core hole, corrected on a surface for the hole's periodic images. Each functional takes the same structure, which r²SCAN+rVV10 in our DFT code relaxed, mostly from a learned potential's proposal. Each element's binding energies are tied to one measured line, so the functionals' agreement on their size shows little, and it's their changes between members that test them. The runs have a frozen core, and on our test molecules r²SCAN's 2p shifts of Al, Si, P and S were on average 6 to 7% larger than all-electron PySCF's, by up to 0.6 eV, and some metals' were off by as large a share or more. A small shift whose initial- and final-state parts nearly cancel can be off by a larger one. A member with unlike atoms of an element gives the sort that its note names. Unless the quantity names an element, that atom can be of another element from one member to the next, as the one that binds comes first. Outside metals each face has its own zero, its vacuum level, so a change of binding energy between faces includes that of their potentials, and spectra wouldn't show it as it stands. Members can differ in their site and coverage, and their own records have the known errors."], "members": [{"member": "bare AlN(10-10)", "note": "1s of C in SiH3(NiPr2), bonded to H, 2 C and N; counted from free SiH3(NiPr2)'s C bonded to H, N and 2 C; its sort is unchecked against measurements", "r²SCAN": 0.06, "HSE06": 0.06, "PBEsol": -0.03}, {"member": "bare GaN(10-10)", "note": "1s of C in SiH3(NiPr2), bonded to H, N and 2 C; counted from free SiH3(NiPr2)'s C bonded to H, N and 2 C; its sort is unchecked against measurements", "r²SCAN": -0.02, "HSE06": -0.03, "PBEsol": -0.1}], "agreement": {"margin": 0.1, "all methods": {"on_each_member's_sign": {"agree": 0, "disagree": 0, "too_close_to_tell": 2}, "on_each_pair's_order": {"agree": 0, "disagree": 0, "too_close_to_tell": 1}}, "HSE06 against r²SCAN": {"on_each_member's_sign": {"agree": 0, "disagree": 0, "too_close_to_tell": 2}, "on_each_pair's_order": {"agree": 0, "disagree": 0, "too_close_to_tell": 1}, "mean_difference": -0.005, "mean_absolute_difference_as_percent_of_the_mean_size": null, "mean_absolute_difference_in_changes_between_members_as_percent_of_their_mean_size": null}, "PBEsol against r²SCAN": {"on_each_member's_sign": {"agree": 0, "disagree": 0, "too_close_to_tell": 2}, "on_each_pair's_order": {"agree": 0, "disagree": 0, "too_close_to_tell": 1}, "mean_difference": -0.085, "mean_absolute_difference_as_percent_of_the_mean_size": null, "mean_absolute_difference_in_changes_between_members_as_percent_of_their_mean_size": null}}}, {"quantity": "shift from free SiH3(NiPr2)'s C bonded to 3 H and C, in eV", "methods_and_checks": ["Plane-wave PAW DFT in VASP 6.6.1, as the difference of total energies with and without a core hole, corrected on a surface for the hole's periodic images. Each functional takes the same structure, which r²SCAN+rVV10 in our DFT code relaxed, mostly from a learned potential's proposal. Each element's binding energies are tied to one measured line, so the functionals' agreement on their size shows little, and it's their changes between members that test them. The runs have a frozen core, and on our test molecules r²SCAN's 2p shifts of Al, Si, P and S were on average 6 to 7% larger than all-electron PySCF's, by up to 0.6 eV, and some metals' were off by as large a share or more. A small shift whose initial- and final-state parts nearly cancel can be off by a larger one. A member with unlike atoms of an element gives the sort that its note names. Unless the quantity names an element, that atom can be of another element from one member to the next, as the one that binds comes first. Outside metals each face has its own zero, its vacuum level, so a change of binding energy between faces includes that of their potentials, and spectra wouldn't show it as it stands. Members can differ in their site and coverage, and their own records have the known errors."], "members": [{"member": "bare AlN(10-10)", "note": "1s of C in SiH3(NiPr2), bonded to 3 H and C; the mean of 1 at -0.20 and 3 at 0.38 in r²SCAN; counted from free SiH3(NiPr2)'s C bonded to 3 H and C; its sort is unchecked against measurements", "r²SCAN": 0.23, "HSE06": 0.23, "PBEsol": 0.14}, {"member": "bare GaN(10-10)", "note": "1s of C in SiH3(NiPr2), bonded to 3 H and C; the mean of 1 at -0.27 and 3 at 0.24 in r²SCAN; counted from free SiH3(NiPr2)'s C bonded to 3 H and C; its sort is unchecked against measurements", "r²SCAN": 0.12, "HSE06": 0.1, "PBEsol": 0.03}], "agreement": {"margin": 0.1, "all methods": {"on_each_member's_sign": {"agree": 1, "disagree": 0, "too_close_to_tell": 1}, "on_each_pair's_order": {"agree": 1, "disagree": 0}}, "HSE06 against r²SCAN": {"on_each_member's_sign": {"agree": 1, "disagree": 0, "too_close_to_tell": 1}, "on_each_pair's_order": {"agree": 1, "disagree": 0}, "mean_difference": -0.01, "mean_absolute_difference_as_percent_of_the_mean_size": 5.7, "mean_absolute_difference_in_changes_between_members_as_percent_of_their_mean_size": 18.2}, "PBEsol against r²SCAN": {"on_each_member's_sign": {"agree": 1, "disagree": 0, "too_close_to_tell": 1}, "on_each_pair's_order": {"agree": 1, "disagree": 0}, "mean_difference": -0.09, "mean_absolute_difference_as_percent_of_the_mean_size": 51.4, "mean_absolute_difference_in_changes_between_members_as_percent_of_their_mean_size": 0.0}}}, {"quantity": "shift from the substrate's own line, of a surface atom that the species has changed, in eV", "methods_and_checks": ["Plane-wave PAW DFT in VASP 6.6.1, as the difference of total energies with and without a core hole, corrected on a surface for the hole's periodic images. Each functional takes the same structure, which r²SCAN+rVV10 in our DFT code relaxed, mostly from a learned potential's proposal. Each element's binding energies are tied to one measured line, so the functionals' agreement on their size shows little, and it's their changes between members that test them. The runs have a frozen core, and on our test molecules r²SCAN's 2p shifts of Al, Si, P and S were on average 6 to 7% larger than all-electron PySCF's, by up to 0.6 eV, and some metals' were off by as large a share or more. A small shift whose initial- and final-state parts nearly cancel can be off by a larger one. A member with unlike atoms of an element gives the sort that its note names. Unless the quantity names an element, that atom can be of another element from one member to the next, as the one that binds comes first. Outside metals each face has its own zero, its vacuum level, so a change of binding energy between faces includes that of their potentials, and spectra wouldn't show it as it stands. Members can differ in their site and coverage, and their own records have the known errors."], "members": [{"member": "bare AlN(10-10)", "note": "2p3/2 of surface Al bonded to 3 N, and to N of the species; its sort is unchecked against measurements", "r²SCAN": 0.54, "HSE06": 0.59, "PBEsol": 0.5}, {"member": "bare GaN(10-10)", "note": "2p3/2 of surface Ga bonded to 3 N, and to N of the species; its sort is unchecked against measurements", "r²SCAN": 0.41, "HSE06": 0.48, "PBEsol": 0.35}], "agreement": {"margin": 0.1, "all methods": {"on_each_member's_sign": {"agree": 2, "disagree": 0}, "on_each_pair's_order": {"agree": 1, "disagree": 0}}, "HSE06 against r²SCAN": {"on_each_member's_sign": {"agree": 2, "disagree": 0}, "on_each_pair's_order": {"agree": 1, "disagree": 0}, "mean_difference": 0.06, "mean_absolute_difference_as_percent_of_the_mean_size": 12.6, "mean_absolute_difference_in_changes_between_members_as_percent_of_their_mean_size": 15.4}, "PBEsol against r²SCAN": {"on_each_member's_sign": {"agree": 2, "disagree": 0}, "on_each_pair's_order": {"agree": 1, "disagree": 0}, "mean_difference": -0.05, "mean_absolute_difference_as_percent_of_the_mean_size": 10.5, "mean_absolute_difference_in_changes_between_members_as_percent_of_their_mean_size": 15.4}}}]}